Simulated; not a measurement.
{"formula": "NaSrCuS2", "space_group": "P2/c", "property": "effective masses", "method": {"name": "r²SCAN without spin–orbit coupling or phonons, as the bare bands' conductivity masses, averaged over each edge's carriers at 300 K", "program": "The DFT code and BoltzTraP2 26.3.1", "known_error": "In our tests against HSE06 with spin–orbit coupling, r²SCAN's mean masses were 8% off for the electrons of 12 semiconductors and 13% off for the holes of nine, which were mostly too light."}, "notes": ["A carrier's mass is the harmonic mean over directions.", "The distance to the next band is the least at one k-point, among the states within 0.1 eV of the edge.", "Coordinates of k are in the reciprocal axes of the conventional cell.", "The remaining notes are on the crystal's structure and ground state.", "r²SCAN puts Cu's and Ag's filled d levels too high, so such a compound's gap is typically 0.6 to 1.1 eV too narrow, and can close."], "structure": {"cell": {"a": 6.883, "b": 4.595, "c": 7.626, "beta": 103.11}, "sites": [["Na", "2e", 0, 0.4705, 0.25], ["Sr", "2f", 0.5, 0.7709, 0.25], ["Cu", "2a", 0, 0, 0], ["S", "4g", 0.2633, 0.2593, 0.0394]], "relaxed_in": "r²SCAN", "starting_structure": "a calculated one from the Alexandria database"}, "values": {"electron_mass_mₑ": 0.48, "electron_masses_by_direction_mₑ": {"at 10° from [101]": 0.33, "along b": 0.4, "at 4° from [10−1]": 1.3}, "electron_density_of_states_mass_mₑ": 0.55, "effective_density_of_conduction_states_at_300_K_per_cm3": 1e+19, "conduction_bottom_at": "Γ", "distance_to_the_next_conduction_band_eV": 0.41, "hole_mass_mₑ": 1.3, "hole_masses_by_direction_mₑ": {"at 7° from a": 0.85, "along b": 1.6, "at 7° from the normal to the ab plane": 1.6}, "hole_density_of_states_mass_mₑ": 1.5, "effective_density_of_valence_states_at_300_K_per_cm3": 4.6e+19, "valence_top_at": "zone-boundary point k = (0.5, 0, 0)", "distance_to_the_next_valence_band_eV": 0.02}, "ground_state": {"method": "r²SCAN", "program": "dft", "energy_above_hull_meV_per_atom": 61, "magnetic_order": "none"}, "run_times": {"this_property": ["r²SCAN single point with band energies (10 atoms, 36 k-points, bands at 72 k-points): 13 s on 4 vCPUs (Intel Xeon).", "r²SCAN single point with band energies, 4 runs (10 atoms, 36 k-points): from 7 s (bands at 320 k-points) to 11 s (bands at 293 k-points) on 16 vCPUs (Intel Xeon), summing to 36 s.", "BoltzTraP2, band interpolation and Boltzmann transport (10 atoms, 6 bands, 583 irreducible k-points): 10 s on 4 vCPUs (Intel Xeon).", "Together these used 11 vCPU-minutes."]}}